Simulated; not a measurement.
{"series": "Core levels after adsorption of the compounds MMe3 on bare α-Al₂O₃(0001)", "what_changes": "the central atom M", "about": "These values are gathered from the members' own records, and the series may have further members that aren't given here. A pair of members is compared in the methods that have both. The methods disagree on it if two put it in opposite orders, each by more than any stated margin, and it's otherwise too close to tell if one is within that margin. Signs are counted likewise. A percentage is null where the mean size is within the margin. Agreement between methods doesn't show that they're right.", "quantities": [{"quantity": "shift of the named atom's line from the free molecule's, in eV", "methods_and_checks": ["Plane-wave PAW DFT in VASP 6.6.1, as the difference of total energies with and without a core hole, corrected on a surface for the hole's periodic images. Each functional takes the same structure, which r²SCAN+rVV10 in our DFT code relaxed, mostly from a learned potential's proposal. Each element's binding energies are tied to one measured line, so the functionals' agreement on their size shows little, and it's their changes between members that test them. The runs have a frozen core, and on our test molecules r²SCAN's 2p shifts of Al, Si, P and S were on average 6 to 7% larger than all-electron PySCF's, by up to 0.6 eV, and some metals' were off by as large a share or more. A small shift whose initial- and final-state parts nearly cancel can be off by a larger one. A member with unlike atoms of an element gives the sort that its note names. Unless the quantity names an element, that atom can be of another element from one member to the next, as the one that binds comes first. Outside metals each face has its own zero, its vacuum level, so a change of binding energy between faces includes that of their potentials, and spectra wouldn't show it as it stands. Members can differ in their site and coverage, and their own records have the known errors."], "members": [{"member": "BMe3", "note": "1s of B in BMe3, bonded to 3 C, and to O of the surface; counted from free BMe3's B bonded to 3 C; its sort is unchecked against measurements", "r²SCAN": -0.8, "HSE06": -0.87, "PBEsol": -0.84}, {"member": "AlMe3", "note": "2p3/2 of Al in AlMe3, bonded to 3 C, and to 3 O of the surface; counted from free AlMe3's Al bonded to 3 C; its sort is unchecked against measurements", "r²SCAN": 0.54, "HSE06": 0.52, "PBEsol": 0.31}, {"member": "GaMe3", "note": "2p3/2 of Ga in GaMe3, bonded to 3 C, and to O of the surface; counted from free GaMe3's Ga bonded to 3 C; its sort is unchecked against measurements", "r²SCAN": -0.46, "HSE06": -0.45, "PBEsol": -0.54}], "agreement": {"margin": 0.1, "all methods": {"on_each_member's_sign": {"agree": 3, "disagree": 0}, "on_each_pair's_order": {"agree": 3, "disagree": 0}}, "HSE06 against r²SCAN": {"on_each_member's_sign": {"agree": 3, "disagree": 0}, "on_each_pair's_order": {"agree": 3, "disagree": 0}, "mean_difference": -0.0267, "mean_absolute_difference_as_percent_of_the_mean_size": 5.6, "mean_absolute_difference_in_changes_between_members_as_percent_of_their_mean_size": 6.0}, "PBEsol against r²SCAN": {"on_each_member's_sign": {"agree": 3, "disagree": 0}, "on_each_pair's_order": {"agree": 3, "disagree": 0}, "mean_difference": -0.117, "mean_absolute_difference_as_percent_of_the_mean_size": 19.4, "mean_absolute_difference_in_changes_between_members_as_percent_of_their_mean_size": 14.2}}}, {"quantity": "C 1s binding energy from the clean face's vacuum level, in eV", "methods_and_checks": ["Plane-wave PAW DFT in VASP 6.6.1, as the difference of total energies with and without a core hole, corrected on a surface for the hole's periodic images. Each functional takes the same structure, which r²SCAN+rVV10 in our DFT code relaxed, mostly from a learned potential's proposal. Each element's binding energies are tied to one measured line, so the functionals' agreement on their size shows little, and it's their changes between members that test them. The runs have a frozen core, and on our test molecules r²SCAN's 2p shifts of Al, Si, P and S were on average 6 to 7% larger than all-electron PySCF's, by up to 0.6 eV, and some metals' were off by as large a share or more. A small shift whose initial- and final-state parts nearly cancel can be off by a larger one. A member with unlike atoms of an element gives the sort that its note names. Unless the quantity names an element, that atom can be of another element from one member to the next, as the one that binds comes first. Outside metals each face has its own zero, its vacuum level, so a change of binding energy between faces includes that of their potentials, and spectra wouldn't show it as it stands. Members can differ in their site and coverage, and their own records have the known errors."], "members": [{"member": "BMe3", "note": "1s of C in BMe3, bonded to 3 H and B, and to Al of the surface; its sort is unchecked against measurements", "r²SCAN": 289.72, "HSE06": 289.73, "PBEsol": 289.78}, {"member": "AlMe3", "note": "1s of C in AlMe3, bonded to 3 H and Al, and to Al of the surface; its sort is unchecked against measurements", "r²SCAN": 289.58, "HSE06": 289.6, "PBEsol": 289.66}, {"member": "GaMe3", "note": "1s of C in GaMe3, bonded to 3 H and Ga, and to Al of the surface; its sort is unchecked against measurements", "r²SCAN": 289.6, "HSE06": 289.62, "PBEsol": 289.67}], "agreement": {"margin": 0.1, "all methods": {"on_each_member's_sign": {"agree": 3, "disagree": 0}, "on_each_pair's_order": {"agree": 2, "disagree": 0, "too_close_to_tell": 1}}, "HSE06 against r²SCAN": {"on_each_member's_sign": {"agree": 3, "disagree": 0}, "on_each_pair's_order": {"agree": 2, "disagree": 0, "too_close_to_tell": 1}, "mean_difference": 0.0167, "mean_absolute_difference_as_percent_of_the_mean_size": 0.0, "mean_absolute_difference_in_changes_between_members_as_percent_of_their_mean_size": null}, "PBEsol against r²SCAN": {"on_each_member's_sign": {"agree": 3, "disagree": 0}, "on_each_pair's_order": {"agree": 2, "disagree": 0, "too_close_to_tell": 1}, "mean_difference": 0.07, "mean_absolute_difference_as_percent_of_the_mean_size": 0.0, "mean_absolute_difference_in_changes_between_members_as_percent_of_their_mean_size": null}}}, {"quantity": "shift from the substrate's own line, of a surface atom that the species has changed, in eV", "methods_and_checks": ["Plane-wave PAW DFT in VASP 6.6.1, as the difference of total energies with and without a core hole, corrected on a surface for the hole's periodic images. Each functional takes the same structure, which r²SCAN+rVV10 in our DFT code relaxed, mostly from a learned potential's proposal. Each element's binding energies are tied to one measured line, so the functionals' agreement on their size shows little, and it's their changes between members that test them. The runs have a frozen core, and on our test molecules r²SCAN's 2p shifts of Al, Si, P and S were on average 6 to 7% larger than all-electron PySCF's, by up to 0.6 eV, and some metals' were off by as large a share or more. A small shift whose initial- and final-state parts nearly cancel can be off by a larger one. A member with unlike atoms of an element gives the sort that its note names. Unless the quantity names an element, that atom can be of another element from one member to the next, as the one that binds comes first. Outside metals each face has its own zero, its vacuum level, so a change of binding energy between faces includes that of their potentials, and spectra wouldn't show it as it stands. Members can differ in their site and coverage, and their own records have the known errors."], "members": [{"member": "BMe3", "note": "1s of surface O bonded to 3 Al, and to B of the species; its sort is unchecked against measurements", "r²SCAN": 1.09, "HSE06": 1.12, "PBEsol": 1.09}, {"member": "AlMe3", "note": "1s of surface O bonded to 3 Al, and to Al of the species; its sort is unchecked against measurements", "r²SCAN": 0.91, "HSE06": 0.92, "PBEsol": 0.88}, {"member": "GaMe3", "note": "1s of surface O bonded to 3 Al, and to Ga of the species; its sort is unchecked against measurements", "r²SCAN": 0.7, "HSE06": 0.73, "PBEsol": 0.68}], "agreement": {"margin": 0.1, "all methods": {"on_each_member's_sign": {"agree": 3, "disagree": 0}, "on_each_pair's_order": {"agree": 3, "disagree": 0}}, "HSE06 against r²SCAN": {"on_each_member's_sign": {"agree": 3, "disagree": 0}, "on_each_pair's_order": {"agree": 3, "disagree": 0}, "mean_difference": 0.0233, "mean_absolute_difference_as_percent_of_the_mean_size": 2.6, "mean_absolute_difference_in_changes_between_members_as_percent_of_their_mean_size": 5.1}, "PBEsol against r²SCAN": {"on_each_member's_sign": {"agree": 3, "disagree": 0}, "on_each_pair's_order": {"agree": 3, "disagree": 0}, "mean_difference": -0.0167, "mean_absolute_difference_as_percent_of_the_mean_size": 1.9, "mean_absolute_difference_in_changes_between_members_as_percent_of_their_mean_size": 7.7}}}]}